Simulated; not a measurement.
{"formula": "CoRh5Ga4", "space_group": "P4/mmm", "property": "electric field gradients and quadrupole couplings", "method": {"name": "r²SCAN", "program": "dft", "known_error": "In our tests on 74 crystals, none a known magnet or with a U, 83 quadrupole couplings lay typically 10% from the measured ones, but small ones can be far off, and in four salts with nearly degenerate d orbitals Fe's Mössbauer splittings were mostly 1.6 to 3 times too large."}, "notes": ["The gradients are for atoms at rest. Vzz is the tensor's principal value of largest size. A coupling is the size of eQVzz/h, for the isotope's tabulated quadrupole moment Q (Stone, IAEA, INDC(NDS)-0833, 2021). A site's number counts its element's sites in the structure's order.", "The gradients are those of the magnetic state, whose order, uneven filling of the orbitals or slight distortion can give a site a gradient or an asymmetry that the structure's symmetry forbids. Where it makes a site's atoms differ, the largest is given. An NQR line leaves out the hyperfine field of that order, which would split it.", "The remaining notes are on the crystal's structure and ground state.", "r²SCAN puts the magnetic metals Cr, Fe and Co too low in energy beside many of their compounds, so one that has been made can seem unstable, most of all where that element is among its competing phases.", "r²SCAN can give a metal moments that are too large, or that the real one lacks, and can choose the wrong order."], "caution": "Some of these results are doubtful; see the notes after them.", "values": {"sites": {"Co": {"Vzz_1e21_V_per_m2": -7.36, "asymmetry": 0.0, "isotope": "59Co", "quadrupole_coupling_size_MHz": 74.8, "highest_NQR_line_MHz": 16.0}, "Rh1": {"Vzz_1e21_V_per_m2": -1.13, "asymmetry": 0.0}, "Rh2": {"Vzz_1e21_V_per_m2": -1.28, "asymmetry": 0.0}, "Rh3": {"Vzz_1e21_V_per_m2": -1.36, "asymmetry": 0.0}, "Ga1": {"Vzz_1e21_V_per_m2": -0.67, "asymmetry": 0.0, "Vzz_axis": "along c", "isotope": "69Ga", "quadrupole_coupling_size_MHz": 2.77, "highest_NQR_line_MHz": 1.38}, "Ga2": {"Vzz_1e21_V_per_m2": -0.01}}}, "structure": {"cell": {"a": 2.998, "c": 14.923}, "sites": [["Co", "1a", 0, 0, 0], ["Rh", "1d", 0.5, 0.5, 0.5], ["Rh", "2h", 0.5, 0.5, 0.101], ["Rh", "2h", 0.5, 0.5, 0.3005], ["Ga", "2g", 0, 0, 0.1947], ["Ga", "2g", 0, 0, 0.3987]], "relaxed_in": "r²SCAN", "starting_structure": "a calculated one from the Alexandria database"}, "ground_state": {"method": "r²SCAN", "program": "dft", "energy_above_hull_meV_per_atom": 35, "magnetic_order": "antiferromagnetic", "kind_of_order_is_decided_in_this_method": false}, "notes_on_the_results": {"notes": ["By Löwdin's projections, Ga1's p orbital along the axis of Vzz holds 0.79 electrons, and the two across it 0.72 each on average; Ga2's p orbital along the axis of Vzz holds 0.72 electrons, and the two across it 0.72 each on average. These counts move charge from anions to cations, so they compare only between sites with like neighbours, and to about 0.03 electron. In our tests an imbalance of under 0.2 electron followed the gradient poorly.", "At Co, Rh1, Rh2 and Rh3, a coarser mesh of k-points may change the gradient by up to a quarter, or by 0.04 × 10²¹ V/m² where it is small.", "At Ga2 the asymmetry comes out as 0.00, with Vzz along c, and 69Ga's coupling and highest NQR line as 0.033 and 0.017 MHz. Only Vzz is given as a value, and it shows only that the gradient is near zero, since in a metal so small a one may be mostly the k-mesh's noise.", "The remaining notes are on the crystal's structure and ground state.", "The magnetic order is undecided, since the lowest states are too close to rank with confidence."]}, "run_times": {"this_property": ["r²SCAN single point with electric field gradients, 2 runs (20 atoms, spin-polarised): 24 s (324 k-points) and 45 s (726 k-points) on 16 vCPUs (AMD EPYC).", "r²SCAN single point (20 atoms, 324 k-points, spin-polarised): 41 s on 16 vCPUs (AMD EPYC).", "Together these used 29 vCPU-minutes."]}}